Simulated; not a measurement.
{"formula": "Tl3PmHo2Se6", "space_group": "C2/m", "property": "relaxed structure and formation energy", "method": {"name": "r²SCAN+rVV10", "program": "our DFT code"}, "notes": ["A learned potential took the relaxation's first steps, and DFT finished it. No distortion of lower symmetry was looked for, except any that an order of spins or orbitals brings, so the crystal may be unstable against one.", "The values with spin–orbit coupling rest on a further run, with no atom moved. All the others leave it out. In our tests on six compounds, our DFT code and VASP differed by 0.01 eV per atom on average in the coupling's effect on the formation energy.", "The hull is built from a list of measured and predicted phases of these elements, in the same method. Most of those were relaxed by a learned potential and then loosely by DFT, which in a few left the potential's cell as it was.", "The density takes Pm's mass number as 145.", "A label such as Tl1 counts that element's sites, in the structure's order.", "The formation energy is relative to hcp Tl, double hcp Pm, hcp Ho (taken without spin, though weak 5d moments would lower that metal by about 20 meV per atom in r²SCAN with 4f frozen) and trigonal Se.", "Our list of phases has no other structure of this formula, so none was compared.", "Pm and Ho are calculated as trivalent, with their 4f electrons held in the core, so those moments and levels are left out. Their PAW files are pslibrary's, regenerated with an added f projector that was set by agreement with VASP.", "Holding 4f in the core leaves false steps in formation energy from one lanthanide to the next. The energy above the hull mostly cancels these steps. A frozen 4f shell overstates the lanthanides' contraction. In our r²SCAN tests against measured cells, insulators' volumes were typically 2% too large with Pr or Nd and 1 to 2% too small with Dy to Tm, against 0.5% too large with Y, La or Lu.", "Promethium has no stable isotope, so this crystal is radioactive.", "The gap in r²SCAN+rVV10 is typically 20 to 30% too narrow, by our tests.", "Its values with spin–orbit coupling are our DFT code's without it, plus the changes that VASP finds in r²SCAN, since our DFT code can't add it with our PAW files that hold 4f electrons in the core."], "structure": {"cell": {"a": 7.198, "b": 12.463, "c": 8.053, "beta": 107.33}, "sites": [["Tl", "2a", 0, 0, 0], ["Tl", "4g", 0, 0.3355, 0], ["Pm", "2d", 0, 0.5, 0.5], ["Ho", "4h", 0, 0.1669, 0.5], ["Se", "4i", 0.2267, 0, 0.7056], ["Se", "8j", 0.2401, 0.3292, 0.7078]], "relaxed_in": "r²SCAN+rVV10", "before_relaxation": {"source": "a calculated one from the Alexandria database", "space_group": "C2/m", "cell": {"a": 7.296, "b": 12.633, "c": 8.142, "beta": 107.38}, "sites": [["Tl", "2a", 0, 0, 0], ["Tl", "4g", 0, 0.335, 0], ["Pm", "2d", 0, 0.5, 0.5], ["Ho", "4h", 0, 0.1668, 0.5], ["Se", "4i", 0.2271, 0, 0.7041], ["Se", "8j", 0.2392, 0.3295, 0.7058]]}}, "values": {"formation_energy_eV_per_atom": -1.599, "energy_above_hull_meV_per_atom": 2, "band_gap_eV": 1.41, "gap_is_direct": false, "least_direct_gap_eV": 1.85, "density_g_per_cm3": 7.52, "volume_Å3_per_atom": 28.73, "magnetic_order_without_4f_moments": "none", "formation_energy_with_spin_orbit_eV_per_atom": -1.565, "band_gap_with_spin_orbit_eV": 1.37, "least_direct_gap_with_spin_orbit_eV": 1.67, "dimensions_of_bonding": 3, "is_polar": false, "nearest_neighbours_Å": {"Ho–Se": 2.85, "Pm–Se": 2.92, "Tl–Se": 3.25}, "neighbours": {"Tl1": "6 Se (2 at 3.25 and 4 at 3.31 Å) [TlSe₆ octahedron, angles 77 to 103°]", "Tl2": "6 Se (2 at 3.26, 2 at 3.30 and 2 at 3.31 Å) [TlSe₆ octahedron, angles 77 to 103°]", "Pm": "6 Se (2 at 2.92 and 4 at 2.93 Å) [PmSe₆ octahedron, angles 87 to 93°]", "Ho": "6 Se (2 at 2.85 and 4 at 2.86 Å) [HoSe₆ octahedron]", "Se1": "2 Ho at 2.85 Å, 1 Pm at 2.92 Å and 3 Tl (1 at 3.25 and 2 at 3.30 Å)", "Se2": "2 Ho at 2.86 Å, 1 Pm at 2.93 Å and 3 Tl (1 at 3.26 and 2 at 3.31 Å)"}, "lowest_mixture_of_other_formulas": [{"formula": "TlHoSe2", "space_group": "R-3m", "share_of_atoms": 0.667, "formation_energy_eV_per_atom": -1.606, "structure_is_from": "the Materials Project"}, {"formula": "TlPmSe2", "space_group": "R-3m", "share_of_atoms": 0.333, "formation_energy_eV_per_atom": -1.593, "structure_is_by_analogy": true}], "energy_above_that_mixture_meV_per_atom": 2}, "notes_on_the_results": {"notes": ["Through its 6 Se, each Tl shares edges with 6 Tl, 2 Pm and 4 Ho, and corners with 2 Pm and 4 Ho. Through its 6 Se, Pm shares edges with 6 Tl and 6 Ho, and corners with 6 Tl. Through its 6 Se, Ho shares edges with 6 Tl, 3 Pm and 3 Ho, and corners with 6 Tl.", "No moments survive from a start with parallel spins.", "The band gap is indirect, from the zone-boundary point k = (0, 0, 0.5) to the zone-boundary point k = (0.5, 0.5, −0.5). The least direct gap lies at the zone-boundary point k = (0, 0, 0.5). Here k is in the reciprocal axes of the conventional cell.", "In VASP's r²SCAN, the gap with spin–orbit coupling is 1.43 eV, against 1.47 eV without it."], "on_the_method": {"known_error": "On compounds with a large volume per atom in our tests, it missed measured formation enthalpies by 0.06 eV per atom and volumes by 1.7% on average. Its competing phases and elements may have used any of our builds. Put on one zero, their energies agreed within 0.13 meV per atom in nine of ten, but about one magnetic run in fifty ended in another state."}}, "run_times": {"relaxation_and_ground_state": ["The learned potential PET-OMat, first guess at the structure, which DFT may not use (12 atoms): 9 s on 4 vCPUs (AMD EPYC).", "Our DFT code, r²SCAN+rVV10 single point (12 atoms, 24 k-points, spin-polarised): 40 s on 4 vCPUs (Intel Xeon).", "Our DFT code, r²SCAN+rVV10 relaxation, 2 runs (12 atoms): 8 s (24 k-points, 5 steps) and 15 s (108 k-points, 3 steps) on 16 vCPUs.", "Our DFT code, r²SCAN+rVV10 single point with band energies, 2 runs (12 atoms, 30 k-points): 12 s (bands at 77 k-points) and 17 s (bands at 46 k-points) on 16 vCPUs (Intel Xeon)."]}}